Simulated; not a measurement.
{"formula": "BiSbTe3", "space_group": "P2/m", "property": "a dopant's or impurity's charge states, levels and formation energy", "of": {"defect": "Be on Bi's site"}, "series": ["Guests on Bi's site in BiSbTe3 (P2/m)", "Be on Bi's site in different crystals"], "results": {"r²SCAN+rVV10": {"method": {"name": "r²SCAN+rVV10 supercell at one k-point, searched from several starting structures in PBEsol, corrected for its size, and set against HSE06's band edges, with the energies of the states that are stable or nearly so from a larger supercell of 100 atoms at four k-points", "program": "VASP 6.6.1 for the supercells and the alignment of the band edges, and our DFT code for the host's permittivities, gap in HSE06 and competing phases, with our own scripts for the search, the relaxations and the size correction", "known_error": "As it's run here, 23 levels of single acceptors were 0.20 eV from measured ones on average, or 48% of their mean depth, and mostly too deep. It gave no value for 1 more, which may be the harder ones. For impurities of all sorts it missed our pass mark in Ge, since it lacked over a fifth of the levels and it often mistook the change from one guest to another: 29 levels were 24% of the gap off on average, and mostly too high. The tests of the method as it's run here weren't blind: the calculation, and our rules for which values count, were refined after results on those cases had been seen, though nothing was fitted to them. With earlier builds and no larger supercell, a blind test missed our pass mark on 15 acceptors, whose depths were 0.20 eV from measured ones on average (75% of the mean depth), and mostly too large. Formation energies were checked only for 8 interstitial 3d metals in Si, and were 0.43 eV (16%) from measured ones on average, and mostly too low.", "formation_energies": "They are VASP's, all raised by 0.02 eV, which is our DFT code's difference from it on single points at a charge of −1, each with its own elements. That is because VASP's PAW files here are lighter."}, "values": {"host_band_gap_in_HSE06_eV": 0.6, "stable_charges": [0, -1], "transition_levels": [{"charges": "0/-1", "rests_on": "a hydrogen-like model with r²SCAN's band mass", "above_valence_band_eV": 0.0, "below_conduction_band_eV": 0.6, "kind": "shallow acceptor"}], "formation_energy_with_fermi_level_at_valence_band_top_eV": {"0": 0.97, "-1": 0.97}, "formation_energy_with_fermi_level_in_mid_gap_eV": 0.67, "growth_for_these_energies": {"favours_the_defect": "most", "chemical_potentials_from_elements_at_0_K_eV": {"Be": -0.92, "Bi": -0.67}, "in_equilibrium_with": ["elemental Te", "solid Bi₂Te₃ from the Materials Project", "solid BeTe from the Materials Project"]}}, "bader_charges": {"method": "Bader's partition of r²SCAN+rVV10's density in our DFT code, on VASP's structures and spins, in units of e. They are usually much smaller than formal charges.", "by_the_cell's_charge": {"−1": {"guest": 1.55, "atom_that_it_replaces": 0.77, "nearest_neighbours": [{"element": "Te", "count": 3, "mean_charge": -0.8, "in_the_perfect_crystal": -0.4}]}}}, "second_code": {"method": "Our DFT code repeated the stable states in r²SCAN+rVV10 as single points on VASP's structures and spins, with its own PAW files and its own energies of the elements. It then searched each for a lower electronic state, with the spin free and the atoms held. The structures, the band edges, any change in a larger supercell and any hydrogen-like estimate are taken from the first calculation, so those aren't checked.", "formation_energy_from_the_elements_in_mid_gap": {"VASP_eV": 0.41, "dft_eV": 0.42, "difference_as_percent": 3.9}, "search_by_charge": {"−1": "It found no state more than 0.05 eV lower."}}}, "HSE06": {"method": {"name": "HSE06 supercell at one k-point, with the atoms relaxed from where r²SCAN+rVV10 left them after a search in PBEsol, and corrected for its size, with r²SCAN+rVV10's changes of energy in a larger supercell of 100 atoms at four k-points", "program": "Our DFT code, after the semilocal runs in VASP 6.6.1, with our own scripts for the search, the relaxations and the size correction", "known_error": "As it's run here, 22 levels of single acceptors were 0.12 eV from measured ones on average, or 29% of their mean depth. It gave no value for 2 more, which may be the harder ones. For impurities of all sorts it missed our pass mark in Ge, since it lacked over a fifth of the levels and it often mistook the change from one guest to another: 30 levels were 24% of the gap off on average, and mostly too high. The tests of the method as it's run here weren't blind: the calculation, and our rules for which values count, were refined after results on those cases had been seen, though nothing was fitted to them."}, "values": {"host_band_gap_eV": 0.63, "stable_charges": [0, -1], "transition_levels": [{"charges": "0/-1", "rests_on": "a hydrogen-like model with r²SCAN's band mass", "above_valence_band_eV": 0.0, "below_conduction_band_eV": 0.63, "kind": "shallow acceptor"}]}}, "DD-RSH-CAM": {"method": {"name": "DD-RSH-CAM supercell at one k-point, with the atoms relaxed from where r²SCAN+rVV10 left them after a search in PBEsol, and corrected for its size, with r²SCAN+rVV10's changes of energy in a larger supercell of 100 atoms at four k-points", "program": "Our DFT code, after the semilocal runs in VASP 6.6.1, with our own scripts for the search, the relaxations and the size correction", "known_error": "As it's run here, 20 levels of single acceptors were 0.53 eV from measured ones on average, or 122% of their mean depth, and mostly too deep. We count that as a miss. It gave no value for 4 more, which may be the harder ones. For impurities of all sorts it missed our pass mark in Ge, since it lacked over a fifth of the levels and it often mistook the change from one guest to another: 30 levels were 23% of the gap off on average, and mostly too high. The tests of the method as it's run here weren't blind: the calculation, and our rules for which values count, were refined after results on those cases had been seen, though nothing was fitted to them."}, "values": {"host_band_gap_eV": 0.47, "stable_charges": [0, -1], "transition_levels": [{"charges": "0/-1", "rests_on": "a hydrogen-like model with r²SCAN's band mass", "above_valence_band_eV": 0.0, "below_conduction_band_eV": 0.47, "kind": "shallow acceptor"}]}}}, "formation_energy_from_the_elements_in_mid_gap": {"about": "The guest comes from its element at 0 K, and any atom that it replaces returns to its own, so no compound limits their chemical potentials. The Fermi level is in the middle of HSE06's gap, and each method has its own lowest charge there. The elements have r²SCAN's structures and magnetic orders in each method, but for weak moments and moves worth under 0.05 eV, and any change that r²SCAN found in a larger supercell is added in each. Unless it's noted otherwise, the r²SCAN and rev-vdW-DF2 values are VASP's, shifted by our DFT code's difference from it on single points in r²SCAN. The HSE06 value comes from the same code and supercells as its levels, with no dispersion forces. The rev-vdW-DF2 value comes from single points in VASP on r²SCAN's structures and spins, at each charge within 0.5 eV of the lowest in r²SCAN. HSE06's and rev-vdW-DF2's formation energies haven't been checked against measurements.", "r²SCAN+rVV10": {"program": "VASP, shifted towards our DFT code", "charge": -1, "energy_eV": 0.42}, "HSE06": {"program": "our DFT code", "charge": -1, "energy_eV": 0.3, "by_charge_with_fermi_level_at_valence_band_top_eV": {"−1": 0.62}}, "rev-vdW-DF2": {"program": "VASP, shifted towards our DFT code", "charge": -1, "energy_eV": 0.51}, "agreement": {"on_the_sign": "they agree", "spread_eV": 0.21, "spread_as_percent_of_the_mean_size": 51}}, "explaining_quantities": {"about": "These are for the first supercell, and the charges that came out stable, except those whose energy is only an estimate. Each functional relaxes from the last one's structure, and stops once it's predicted to gain under 8 meV more (16 in r²SCAN, after its first step), so distances may be a few hundredths of an Å off its own minimum, or still the last one's. One k-point can split bonds that should be equal, by as much as 6% for a soft centre in a narrow gap, and so a splitting of that size doesn't show a real distortion. A guest's move off its site may be false too. Orbitals are Kohn–Sham ones at the supercell's one k-point, which misses the band edges, and count from that functional's own valence-band top with no correction for the cell's charge, so they aren't transition levels. The nearest atoms needn't all be bonded.", "host_band_edges_on_r²SCAN+rVV10's_structure_with_the_mean_potentials_aligned": {"r²SCAN+rVV10": {"valence_band_top_eV": 0.0, "conduction_band_bottom_eV": 0.44}, "HSE06": {"valence_band_top_eV": -0.16, "conduction_band_bottom_eV": 0.44}}, "host_static_permittivity_in_r²SCAN_principal_values": [27.1, 157.0, 159.9], "r²SCAN+rVV10": {"moments_and_shares": "within VASP's atomic spheres", "nearest_atoms_of_the_replaced_atom_Å": {"Te": [3.05, 3.06, 3.09, 3.22, 3.22, 3.24]}, "by_charge": {"-1": {"nearest_atoms_Å": {"Te": [2.4, 2.4, 2.41, 3.93, 3.98, 4.02]}, "guest_off_its_site_Å": 1.09, "largest_move_of_a_host_atom_Å": 0.26, "the_cell's_moment_μB": 0, "highest_filled_orbital": {"eV": -0.28, "percent_on_the_guest": 1}, "lowest_empty_orbital": {"eV": 0.66, "percent_on_the_guest": 1}}}}, "HSE06": {"moments_and_shares": "Hirshfeld's and Voronoi's, in our DFT code", "nearest_atoms_of_the_replaced_atom_Å": {"Te": [3.04, 3.06, 3.08, 3.21, 3.21, 3.23]}, "by_charge": {"-1": {"nearest_atoms_Å": {"Te": [2.39, 2.39, 2.41, 3.94, 3.98, 4.03]}, "guest_off_its_site_Å": 1.09, "largest_move_of_a_host_atom_Å": 0.27, "the_cell's_moment_μB": 0, "highest_filled_orbital": {"eV": -0.28, "percent_on_the_guest": 1}, "lowest_empty_orbital": {"eV": 0.94, "percent_on_the_guest": 1}}}}, "DD-RSH-CAM": {"moments_and_shares": "Hirshfeld's and Voronoi's, in our DFT code", "nearest_atoms_of_the_replaced_atom_Å": {"Te": [3.05, 3.06, 3.09, 3.22, 3.22, 3.24]}, "by_charge": {"-1": {"nearest_atoms_Å": {"Te": [2.39, 2.4, 2.41, 3.95, 3.98, 4.03]}, "guest_off_its_site_Å": 1.09, "largest_move_of_a_host_atom_Å": 0.27, "the_cell's_moment_μB": 0, "highest_filled_orbital": {"eV": -0.29, "percent_on_the_guest": 2}, "lowest_empty_orbital": {"eV": 0.75, "percent_on_the_guest": 1}}}}}, "structure": {"host": {"relaxed_in": "r²SCAN+rVV10", "relaxed_by": "our DFT code", "cell": {"a": 7.526, "b": 4.339, "c": 10.692, "beta": 103.61}, "sites": [["Bi", "2m", 0.3967, 0, 0.1951], ["Sb", "2n", 0.1013, 0.5, 0.8084], ["Te", "1a", 0, 0, 0], ["Te", "1e", 0.5, 0.5, 0], ["Te", "2m", 0.2064, 0, 0.646], ["Te", "2n", 0.2771, 0.5, 0.3604]], "starting_structure": "an ordered model of a disordered alloy, made by putting other elements into a structure from the Materials Project or the Crystallography Open Database and relaxing it with the learned potential PET-OMat"}, "defect_in_r²SCAN+rVV10": {"supercell_vectors_Å": [[-7.526, 8.678, 0.004], [5.016, 4.339, 10.388], [2.51, 8.678, -10.393]], "the_16_nearest_atoms_from_the_guest_by_charge_Å": {"-1": [["Te", -1.2, -2.01, 0.51], ["Te", -1.21, 1.99, 0.57], ["Te", 2.37, -0.04, 0.42], ["Te", 1.21, 2.09, -3.11], ["Te", -2.46, -0.06, -3.13], ["Te", 1.2, -2.17, -3.16], ["Te", 1.28, 2.12, 3.51], ["Te", 1.28, -2.23, 3.54], ["Bi", -0.02, 4.26, -1.1], ["Sb", 3.66, 2.14, -1.2], ["Sb", -3.73, 2.07, -1.18], ["Te", -2.61, -0.03, 3.59], ["Bi", 0.04, -4.29, -1.12], ["Sb", -3.73, -2.12, -1.2], ["Sb", 3.7, -2.23, -1.2], ["Te", -4.94, -0.04, 0.56]]}}}, "notes": {"on all the methods": ["Charges from +1 to −1 were calculated, in a supercell of 50 atoms whose images lie 11.5 Å apart. There, at one mean-value k-point, away from Γ, VASP relaxed 47 defect structures with PBEsol, and then, with r²SCAN+rVV10, the best at each charge that the defect held. A relaxation stops, often at its first step in the second functional, once it is predicted to gain under 4 meV more in the first or 8 meV in the second (16 after its first step), and that gain is counted. One that runs out of steps may have up to 50 meV left. The size correction (after Kumagai and Oba) uses a static permittivity of 27 to 160 by axis. Across a direct gap of only 0.47 eV that permittivity may be too large, and so the correction too small. It may also be unconverged. Of the structures in PBEsol, 24 began from random distortions, at charges of +1 and −1, and eleven of these came to no usable end. Where PBEsol left other forms near the best there, the lowest few were relaxed in r²SCAN+rVV10 too. Last, one in PBEsol began from the best structure of a nearby charge. That stage found no clearly lower state that is counted. Since the first supercell's size can decide between close structures, one more of them, at a charge of −1, was relaxed in r²SCAN+rVV10 in a larger one too. No clearly lower state came of that.", "Only the nearest neighbours are listed, so longer bonds may be left out.", "Every value leaves out spin–orbit coupling, which in r²SCAN+rVV10 narrows the host's gap by 0.35 eV (78%).", "The host was relaxed with its symmetry kept. On a coarser k-mesh that both codes took, VASP's gap with the supercell's PAW files differs from our DFT code's in HSE06 by −0.069 eV (−11.4%), and in DD-RSH-CAM by −0.055 eV (−11.9%). The conduction-band bottom is set by our DFT code's gap, so depths below it from VASP's cells would change by as much against VASP's own.", "DD-RSH-CAM's share of exact exchange comes from the electronic permittivity in r²SCAN, and wasn't made self-consistent. Fitted to the screening in the random-phase approximation on r²SCAN's bands, its inverse range is 1.17 Å⁻¹.", "Spin–orbit coupling closes the host's gap in r²SCAN, or nearly does, and may invert its bands, so that gap's change may understate how far the edges move.", "The search can still miss a lower structure. In 91 settled defects of a random sample, twelve further random starting structures at each charge that they held lowered the least energy at some Fermi level by over 0.1 eV in 11, in r²SCAN's first supercell. The median of those falls was 0.4 eV (17% of the gap), and the largest 1.9 eV. Counting unstable charges too, 27 of 424 states fell by over 0.1 eV. This record's values include no such further random structures.", "To scale any error here, 0.1 eV is 17% of this crystal's gap in HSE06. The tests and other runs of ours that the methods' notes cite mostly used earlier builds of the programs."], "on r²SCAN+rVV10": ["Aligned by the mean electrostatic potential, HSE06's valence-band top lies 0.16 eV below r²SCAN+rVV10's, and its conduction-band bottom 0.01 eV above r²SCAN+rVV10's, whose gap is 0.44 eV with the supercell's settings. Unless it is said below, a deep level stays put while those edges move, so its depth changes by that edge's shift.", "With r²SCAN+rVV10, VASP also relaxed the states that are stable or nearly so in a larger supercell, of 100 atoms whose images lie 15.1 Å apart, and corrected them likewise. That changed their energies by +0.04 eV at −1. In that cell they and the perfect crystal were last relaxed with four k-points in place of one, which by itself changed their energies by up to 0.01 eV. The results include those changes, while the structures are the first cell's. Any other charge takes the change of the nearest one that was repeated. Counting from the valence-band top, the first cell alone gave (0/−1) shallow, under 0.01 eV from the valence-band top by a hydrogen-like model.", "The level (0/−1) is shallow: no deeper state of its hole was found by a search that began in PBEsol, and a hydrogen-like model with a calculated band mass of 0.17 free-electron masses binds it by under 0.01 eV. No positive state was found to be stable in the gap (though the crossing (+1/−1) lies only 0.24 eV inside the valence band).", "At a charge of −1, it has 3 Te at 2.40 Å, where Bi had 6 Te at 3.06 to 3.23 Å (of which 3 Te are now 3.93 to 4.02 Å away), and lies 1.1 Å off the site.", "At a charge of +1 it or the atoms near it can rearrange, but the best such structure that was found misses being stable by 0.47 eV where it comes nearest: it has 4 Te at 2.46 to 2.49 Å, where Bi had 6 Te at 3.06 to 3.23 Å (of which 2 Te are now 3.85 to 3.88 Å away), and lies 0.9 Å off the site, and one Te atom has moved 1.7 Å towards the defect's site, and two Te have formed a bond of 2.81 Å.", "These energies put the crystal 2 meV per atom above its competing phases of other formulas, which is within the functional's error, so it is taken as level with them, which narrows the chemical potentials' range or fixes them.", "The chemical potentials rest on energies at 0 K in r²SCAN+rVV10, by our DFT code, of the elements, the host and any competing phases, each relaxed within its symmetry and searched for lower magnetic states in small cells. Those phases were picked from lists of known and predicted crystals by earlier calculations and learned potentials' estimates, so one may have been missed. Unmeasured cells that seem to be only the host with a little of the guest weren't counted."], "on HSE06": ["Our DFT code then relaxed the perfect cell and three of the defect's structures in HSE06, on the same lattice but without dispersion forces. The perfect cell's atoms moved by up to 0.05 Å, which gained 0.05 eV, and the defect's structures were given the same moves beforehand. The valence-band top and the gap of 0.63 eV are HSE06's by our DFT code for the crystal's own cell, whose atoms were relaxed likewise, but on a k-mesh and with its symmetry kept. That widened the gap by 0.03 eV.", "At each structure's end our DFT code searched for a lower electronic state, with the net spin free. The atoms were held in that search, so it can miss a state that is lower only once they have moved. For the states that count it found none more than 0.03 eV lower.", "With r²SCAN+rVV10, VASP also relaxed the states that are stable or nearly so in a larger supercell, of 100 atoms whose images lie 15.1 Å apart, and corrected them likewise. That changed their energies by +0.04 eV at −1. In that cell they and the perfect crystal were last relaxed with four k-points in place of one, which by itself changed their energies by up to 0.01 eV. HSE06 wasn't run in that cell, and its energies at those charges are given the same changes. Any other charge takes the change of the nearest one that was repeated.", "As the Fermi level rises through the gap, the defect's charge goes from 0 to −1. (0/−1) is shallow: no deeper state of its hole was found, and a hydrogen-like model with a calculated band mass of 0.17 free-electron masses binds it by under 0.01 eV. No positive state was found to be stable in the gap (though the crossing (+1/−1) lies only 0.11 eV inside the valence band).", "Counting from the valence-band top, the study from r²SCAN+rVV10's energies, in HSE06's gap of 0.60 eV on r²SCAN's structure, has (0/−1) shallow, under 0.01 eV from the valence-band top by a hydrogen-like model.", "At a charge of −1, it has 3 Te at 2.40 Å, where Bi had 6 Te at 3.06 to 3.22 Å (of which 3 Te are now 3.94 to 4.03 Å away), and lies 1.1 Å off the site.", "At a charge of +1 it can rearrange, but the best such structure that was found misses being stable by 0.22 eV where it comes nearest: it has 4 Te at 2.47 Å, where Bi had 6 Te at 3.06 to 3.22 Å (of which 2 Te are now 3.87 Å away), and lies 0.9 Å off the site, and one Te atom has moved 1.7 Å towards the defect's site, and two Te have formed a bond of 2.75 Å.", "In HSE06 some of the charge is in a band at a charge of 0, so that state is left out.", "The defect's own relaxation in HSE06 gained 0.05 eV at +1 and 0.03 eV at −1.", "These further numbers aren't settled. A state at a charge of 0 isn't counted, since some of the charge is in a band. If it is counted, then by HSE06's own states, at +1, 0 and −1, (0/−1) lies 0.17 eV inside the valence band. The energy of so spread a hole depends on the cell. At its one k-point, the perfect crystal's highest filled level lies 0.21 eV below the valence-band top, and the hole gains up to 0.08 eV by exchange with itself.", "A shallow level's depth isn't the hybrid's own, since the model takes the mass and permittivity that the study in r²SCAN used."], "on DD-RSH-CAM": ["Our DFT code then relaxed the perfect cell and three of the defect's structures in DD-RSH-CAM, on the same lattice but without dispersion forces. The perfect cell's atoms moved by up to 0.02 Å, which gained 0.00 eV, and the defect's structures were given the same moves beforehand. The valence-band top and the gap of 0.47 eV are DD-RSH-CAM's by our DFT code for the crystal's own cell, whose atoms were relaxed likewise, but on a k-mesh and with its symmetry kept. That widened the gap by 0.01 eV. DD-RSH-CAM's share of exact exchange falls from 100% at short range to 3% at long range, which is the inverse of the crystal's electronic permittivity, and is half way between at 0.4 Å.", "At each structure's end our DFT code searched for a lower electronic state, with the net spin free. The atoms were held in that search, so it can miss a state that is lower only once they have moved. For the states that count it found none more than 0.03 eV lower.", "With r²SCAN+rVV10, VASP also relaxed the states that are stable or nearly so in a larger supercell, of 100 atoms whose images lie 15.1 Å apart, and corrected them likewise. That changed their energies by +0.04 eV at −1. In that cell they and the perfect crystal were last relaxed with four k-points in place of one, which by itself changed their energies by up to 0.01 eV. DD-RSH-CAM wasn't run in that cell, and its energies at those charges are given the same changes. Any other charge takes the change of the nearest one that was repeated.", "As the Fermi level rises through the gap, the defect's charge goes from 0 to −1. (0/−1) is shallow: no deeper state of its hole was found, and a hydrogen-like model with a calculated band mass of 0.17 free-electron masses binds it by under 0.01 eV. No positive state was found to be stable in the gap (though the crossing (+1/−1) lies only 0.24 eV inside the valence band).", "Counting from the valence-band top, the study from r²SCAN+rVV10's energies, in HSE06's gap of 0.6 eV, has (0/−1) shallow, under 0.01 eV from the valence-band top by a hydrogen-like model.", "At a charge of −1, it has 3 Te at 2.40 Å, where Bi had 6 Te at 3.06 to 3.23 Å (of which 3 Te are now 3.95 to 4.03 Å away), and lies 1.1 Å off the site.", "At a charge of +1 it can rearrange, but the best such structure that was found misses being stable by 0.47 eV where it comes nearest: it has 4 Te at 2.46 to 2.48 Å, where Bi had 6 Te at 3.06 to 3.23 Å (of which 2 Te are now 3.86 Å away), and lies 0.9 Å off the site, and one Te atom has moved 1.7 Å towards the defect's site, and two Te have formed a bond of 2.78 Å.", "In DD-RSH-CAM some of the charge is in a band at a charge of 0, so that state is left out.", "The defect's own relaxation in DD-RSH-CAM gained 0.02 eV at +1 and 0.01 eV at −1.", "These further numbers aren't settled. A state at a charge of 0 isn't counted, since some of the charge is in a band. If it is counted, then by DD-RSH-CAM's own states, at +1, 0 and −1, (0/−1) lies 0.21 eV inside the valence band. The energy of so spread a hole depends on the cell. At its one k-point, the perfect crystal's highest filled level lies 0.23 eV below the valence-band top, and the hole gains up to 0.06 eV by exchange with itself.", "A shallow level's depth isn't the hybrid's own, since the model takes the mass and permittivity that the study in r²SCAN used."]}, "run_times": ["HSE06 single point, with a search for lower states, in our DFT code (50 atoms): 13 s on one H100.", "HSE06 relaxation, with a search for lower states, in our DFT code, 4 runs (50 atoms): 161 to 476 s each on 8 vCPUs (AMD EPYC, Intel Xeon).", "HSE06 band edges of the host in our DFT code (10 atoms): 12 s on 16 vCPUs (AMD EPYC).", "HSE06 relaxation of the host's own cell in our DFT code (10 atoms): 47 s on 8 vCPUs (AMD EPYC).", "HSE06 band edges of the host in our DFT code (10 atoms): 24 s on 8 vCPUs (AMD EPYC).", "DD-RSH-CAM single point, with a search for lower states, in our DFT code (50 atoms): 219 s on 8 vCPUs (AMD EPYC).", "DD-RSH-CAM relaxation, with a search for lower states, in our DFT code, 4 runs (50 atoms): 155 to 994 s each on 8 vCPUs (AMD EPYC, Intel Xeon).", "DD-RSH-CAM band edges of the host in our DFT code (10 atoms): 14 s on 16 vCPUs (AMD EPYC).", "DD-RSH-CAM relaxation of the host's own cell in our DFT code (10 atoms): 58 s on 8 vCPUs (AMD EPYC).", "DD-RSH-CAM band edges of the host in our DFT code (10 atoms): 74 s on 8 vCPUs (Intel Xeon).", "HSE06 single point of a reference in our DFT code, 2 runs (2 atoms): 12 to 16 s each on 8 vCPUs (AMD EPYC).", "r²SCAN+rVV10 single point, with a search for lower states, in our DFT code, 2 runs (50 atoms): 82 to 138 s each on 8 vCPUs (Intel Xeon).", "r²SCAN+rVV10 single point of a reference in our DFT code, 2 runs (2 atoms): 4 to 6 s each on 8 vCPUs (Intel Xeon)."]}